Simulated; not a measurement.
{"formula": "CaIrP", "space_group": "P2_13", "property": "relaxed structure and formation energy", "method": {"name": "r²SCAN", "program": "our DFT code", "known_error": "On compounds other than oxides and halides in our tests, it missed measured formation enthalpies by 0.06 eV per atom and volumes by 1.6% on average. Its competing phases and elements may have used any of our builds. Put on one zero, their energies agreed within 0.13 meV per atom in nine of ten, but about one magnetic run in fifty ended in another state."}, "notes": ["A learned potential took the relaxation's first steps, and DFT finished it. No distortion of lower symmetry was looked for, except any that an order of spins or orbitals brings, so the crystal may be unstable against one.", "The values with spin–orbit coupling rest on a further run, with no atom moved. All the others leave it out. In our tests on six compounds, our DFT code and VASP differed by 0.01 eV per atom on average in the coupling's effect on the formation energy.", "The hull is built from a list of measured and predicted phases of these elements, in the same method. Most of those were relaxed by a learned potential and then loosely by DFT, which in a few left the potential's cell as it was.", "In our tests the cohesive energies of 22 transition metals missed by 0.4 eV per atom on average, and a compound carries its elements' errors in proportion.", "The states at the Fermi level are averaged over about 0.1 eV.", "The formation energy is relative to fcc Ca, fcc Ir and black P (measured enthalpies usually start from red P or else from white P, which lies higher).", "Our list of phases has no other structure of this formula, so none was compared."], "structure": {"cell": {"a": 6.184}, "sites": [["Ca", "4a", 0.111, 0.111, 0.111], ["Ir", "4a", 0.4166, 0.4166, 0.4166], ["P", "4a", 0.8307, 0.8307, 0.8307]], "relaxed_in": "r²SCAN", "before_relaxation": {"source": "a calculated one from the Alexandria database", "space_group": "P2_13", "cell": {"a": 6.222}, "sites": [["Ca", "4a", 0.1091, 0.1091, 0.1091], ["Ir", "4a", 0.4163, 0.4163, 0.4163], ["P", "4a", 0.8283, 0.8283, 0.8283]]}}, "values": {"formation_energy_eV_per_atom": -1.132, "energy_above_hull_meV_per_atom": 0, "cohesive_energy_eV_per_atom": 5.33, "band_gap_eV": 0.0, "states_at_fermi_level_per_eV_per_atom": 0.19, "unenhanced_sommerfeld_coefficient_mJ_per_K2_per_mol_of_atoms": 0.45, "density_g_per_cm3": 7.4, "volume_Å3_per_atom": 19.7, "magnetic_order": "none", "formation_energy_with_spin_orbit_eV_per_atom": -1.114, "band_gap_with_spin_orbit_eV": 0.0, "states_at_fermi_level_with_spin_orbit_per_eV_per_atom": 0.19, "dimensions_of_bonding": 3, "is_polar": false, "nearest_neighbours_Å": {"Ir–P": 2.25, "Ca–P": 3.0}, "neighbours": {"Ca": "4 P (1 at 3.00 and 3 at 3.07 Å) [CaP₄, all to one side, with angles of 79 and 116°; 3 more P at 3.73 Å]", "Ir": "3 P at 2.25 Å [IrP₃, with angles of 118°]", "P": "3 Ir at 2.25 Å and 4 Ca (1 at 3.00 and 3 at 3.07 Å)"}, "shortest_distances_of_other_pairs_Å": {"Ca–Ir": 3.16, "Ca–Ca": 3.79, "Ir–Ir": 3.86}, "lowest_mixture_of_other_formulas": [{"formula": "Ca4Ir8P7", "space_group": "P2_1/m", "share_of_atoms": 0.603, "formation_energy_eV_per_atom": -1.003, "structure_is_from": "the Materials Project"}, {"formula": "Ca3P2", "space_group": "C2/m", "share_of_atoms": 0.278, "formation_energy_eV_per_atom": -1.334, "structure_is_from": "OQMD"}, {"formula": "CaIr2", "space_group": "P6_3/mmc", "share_of_atoms": 0.119, "formation_energy_eV_per_atom": -0.545, "structure_is_by_analogy": true}], "energy_above_that_mixture_meV_per_atom": -92}, "notes_on_the_results": {"notes": ["Through its 4 P, Ca shares edges with 3 Ir, and corners with 12 Ca (Ca–P–Ca 76 to 135°) and 6 Ir. Through its 3 P, Ir shares edges with 3 Ca, and corners with 6 Ca and 6 Ir (Ir–P–Ir 118°).", "The relaxed crystal is itself among the listed phases, one built by analogy with a form of SrIrP.", "No lower state came from starting with parallel spins.", "Its electrons could fill whole bands, but these overlap the next by at least 0.84 eV."]}, "run_times": {"relaxation_and_ground_state": ["The learned potential PET-MAD, first guess at the structure, which DFT may not use (12 atoms): 13 s on 4 vCPUs (AMD EPYC).", "Our DFT code, r²SCAN single point, 5 runs (12 atoms): from 8 s (128 k-points, light settings) to 24 s (432 k-points) on 4 vCPUs (AMD EPYC), summing to 76 s.", "Our DFT code, r²SCAN relaxation (12 atoms, 250 k-points, 5 steps): 10 s on 16 vCPUs (AMD EPYC).", "Our DFT code, r²SCAN single point with band energies (12 atoms, 250 k-points, bands at 60 k-points): 11 s on 16 vCPUs (AMD EPYC).", "Our DFT code, r²SCAN single point with density of states (12 atoms, 5×5×5 k-mesh, 10×10×10 k-mesh for the density of states): 15 s on 16 vCPUs (AMD EPYC).", "Our DFT code, r²SCAN+SOC single point with density of states (12 atoms, 5×5×5 k-mesh, 10×10×10 k-mesh for the density of states): 29 s on 16 vCPUs (AMD EPYC).", "Together these used 23 vCPU-minutes."]}}